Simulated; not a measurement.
{"defect": "a dangling bond on Ge, backed by three Ge", "passivant": "F", "place": "0.9 Å into the Ge from interface 2, Ge(001) under nitrided GeO₂", "stack": "nitrided GeO₂ on Ge(001)", "series": ["one dangling bond's passivants (at H99, a dangling bond on Ge, backed by three Ge) in a stack of nitrided GeO₂ on Ge(001), by the passivant", "F on the dangling bonds in a stack of nitrided GeO₂ on Ge(001)"], "model": "The clean cell has 193 atoms and is 11.4 × 11.4 Å in the plane. It repeats 17 Å of Ge and 11 Å of amorphous GeO₂, with no vacuum. In the plane the Ge has r²SCAN's lattice constant (a = 5.677 Å). The film is one small, fully bonded network of about 3.6 g/cm³, which stands in for the glass. It has five N atoms near interface 1 and three near interface 2, but its band edges and permittivity are taken as the pure oxide's. The channel's atoms with one, two and three bonds to O or N number 1, 7 and 0 at interface 1, and 4, 3 and 1 at interface 2. The cell is one of 48 networks that were annealed by switching bonds under a model of springs, with four H atoms on chosen sorts of site. The learned potential PET-MAD relaxed the lowest, and r²SCAN chose among eight for a low energy, a clean gap, a small field in the channel and a usual density. The cell was aged until 47 anneals and pushes with PET-MAD proposed nothing that r²SCAN put 0.01 eV lower. r²SCAN then relaxed its atoms and its period. A real interface has many local structures, and this is only one.", "method": "Plane-wave PAW DFT in our DFT code, with waves that fade out about a cutoff of 510 eV and end at 561, the one k-point (¼, ¼, ¼) and 0.01 eV of Gaussian smearing. The meta-GGA r²SCAN and the screened hybrid HSE06 each relaxed all the atoms, at a fixed lattice. The learned potential PET-MAD, which knows no charge, relaxed 11 starts of the bare defect and 40 with the passivant, and proposed their forms. Rough neutral single points, and then the relaxed states' orbitals, suggested which charges could be stable with the Fermi level between about -1.6 and 1.8 eV on HSE06's scale below. No charge past ±4 was tried, nor past ±2 in a cell that differs from the clean one only by an O atom or an added H. r²SCAN relaxed the likeliest forms, and any that were built by rule, with the charge +1, 0 or −1 when bare and 0, −1 or −2 with the passivant. In each charge that the passivated one held, it also relaxed any new form among the lowest two that another learned potential found from those forms and 32 or more distortions. For the passivated defect that search had two rounds, whose starts and forms are counted together, repeats included. The second had more and other distortions, and handed up to twice as many forms to r²SCAN. HSE06 relaxed the lowest of them, and further starts. Each charge's lowest state was then solved again with a free spin and a search for lower electronic states. A charge counts only if it stays at the defect, and its periodic images are removed by this study's own solution of Komsa and Pasquarello's model for layered dielectrics. The single points are only of the charges that HSE06 holds. So small a cell can't show a shallow level. A layer's band edges are calculated apart, in the same functional on a k-mesh, and lined up by the potential at its inner atoms. They are the bulk material's, and lack a thin layer's confinement, though a monolayer's are those of the lone sheet. A crystal's have r²SCAN's shift from spin–orbit coupling, which nothing else has, and a glass's lie in the tails of its bands. No energy has vibrations or temperature.", "known_errors": "Against 10 measured activation energies of H₂'s reaction with dangling bonds and of the H's loss, with zero-point terms, HSE06 was 0.35 eV off on average (16% of their size). That missed our marks, but beat predicting no change between like cases. The others' mean misses were: HISS 0.36 eV (17%), r²SCAN 0.39 eV (18%). At the Si and Ge of a channel, its barriers counted from H₂ in the gas were on average 0.33 eV too low (21%), and its energies to free an H atom 0.48 eV too high (18%). Some of the measured barriers count from H₂ dissolved in the oxide, which could move that first error by 0.1 eV (6%) either way. Those are all in Si, SiGe, SiC or SiO₂, and no other material's, passivant's or step's energy was checked. r²SCAN's anharmonic X–H stretches were on average 2.6% from 12 measured ones, some of them on free surfaces. That failed our check, as it did no better between like cases than predicting no change. Against 10 measured levels of dangling bonds at Si and SiC under SiO₂, HSE06 was 0.58 eV off on average (28% of the gap). That failed our check, as it did no better between like cases than predicting no change. On Si its +1/0 levels were on average 0.31 eV too low (28%), and its 0/−1 levels 0.13 eV too high (12%). On SiC those of a C adatom over a second-layer C, which may not be the measured centre, were 2.01 eV too high (62%). Against 46 measured levels of main-group defects in bulk crystals, placed in the middle of such stacks' channels, HSE06 gave a value for 43, and was 0.13 eV off on average (7% of the gap). That missed our marks, but beat predicting no change between like cases. Against 24 measured levels of transition metals placed likewise, HSE06 was 0.18 eV off on average (13% of the gap). That passed our check. Against 9 measured levels in insulators, which are less surely assigned, HSE06 gave a value for 7, and was 0.54 eV off on average (8% of the insulator's calculated gap), mostly too low. That missed our marks, but beat predicting no change between like cases. Against 36 measured valence offsets at insulators, HSE06 was 0.73 eV off on average (36% of their size), mostly too low. That missed our marks, but beat predicting no change between like cases. HSE06's isotropic hyperfine couplings were a median of 22% from 9 measured ones. That missed our marks, but beat predicting no change between like cases. A 4×4 k-mesh moved r²SCAN's formation energies of seven defects by up to 0.03 eV (about 1%) in a stack on Si that is 12 Å wide, and a Si vacancy's by 0.18 eV (about 5%) in one of 11 Å. The search for forms had one round unless the method says two, and it can miss a lower one, above all in a glass. After one round, a harder search put some charge over 0.1 eV lower in r²SCAN in 18 of 70 random defects, by 0.55 eV on average (19% of those formation energies) and up to 1.3. After two, a third round did so in 8 of 50 others, by 0.47 eV on average (23% of those formation energies) and up to 1.0. A state with fewer than two unpaired electrons had our DFT code's light search for lower electronic states, and its standard one lowered none of 180 such states. In 139 defects, VASP's r²SCAN levels on the same structures differed by 0.02 eV on average (0.8% of the first layer's HSE06 gap). In 73 cases drawn at random, a wider search from another seed found a passivated form over 0.1 eV lower in r²SCAN for 21, by up to 3.44 eV (74% of its binding energy). In 69 cases, VASP's r²SCAN binding energy on the same structures differed by 0.03 eV on average (0.5%).", "notes": ["The stack was built round an H atom at this site, so a larger passivant may have less room than one that was there as the insulator grew.", "In each charge the search preferred forms in which the passivant stays as a cap on that atom. One with other bonds can be lower.", "The lone interstitial: In HSE06's charge +1 it brings the new bonds Ge37–F194 and Ge45–F194. In HSE06's charge −1 it makes no bond.", "Where a charge has rebonded, that goes into its binding and reaction energies too.", "At a level outside the gap of Ge, one of the two charges would in time give its carrier to those bands. It stays at the defect here, since this thin cell's gap is wider or its own atoms hold it.", "With the passivant: In HSE06's charge −1 every held start rebonded, so that the defect left the site at which it was made, or spread into the glass. A level to a charge that stayed includes that rearrangement, which needn't be undone when the carrier returns.", "With the passivant: In charge −2 the atoms ended in different forms in HSE06 and r²SCAN, so part of their difference is one of structure."], "conventions": "Edges, levels and orbitals count from each functional's own valence edge of Ge, where that layer comes nearest to the bare defect, though a lone interstitial inside that layer counts from the edge at its own place. A built-in field makes that edge vary with depth, which moves any energy that changes the charge. A binding energy is what it takes to remove the passivant, and a reaction energy is negative where passivation gives energy off. An energy at an edge or at mid-gap has the Fermi level there in Ge, and each defect in its lowest held charge. Atoms keep their numbers in the clean stack, added ones follow those, and z runs across the layers. Each near atom is at its periodic image nearest the defect, so a bond may cross the cell's edge. An IAO charge is an atom's charge in our DFT code's intrinsic atomic orbitals.", "band_edges_eV": {"HSE06": {"Ge": {"valence": 0.0, "conduction": 0.67}, "amorphous GeO₂": {"valence": -3.35, "conduction": 1.84}}, "HISS": {"Ge": {"valence": 0.0, "conduction": 0.93}, "amorphous GeO₂": {"valence": -3.85, "conduction": 2.43}}, "TASK": {"Ge": {"valence": 0.0, "conduction": 0.73}, "amorphous GeO₂": {"valence": -2.94, "conduction": 2.29}}, "r²SCAN": {"Ge": {"valence": 0.0, "conduction": 0.26}, "amorphous GeO₂": {"valence": -2.65, "conduction": 1.29}}, "G₀W₀ from HSE06, in the bulk crystal, on HSE06's scale, with no like correction to the defect's levels": {"known_error": "G₀W₀'s edges aren't shown to be better than the hybrids'.", "Ge": {"valence": -0.51, "conduction": 0.27}}}, "binding_energy_eV": {"against a free F atom": {"with both in charge 0": {"HSE06": 4.31, "HISS": 4.41, "r²SCAN": 4.51}, "with both in charge −1": {"HSE06": 1.53, "HISS": 1.26, "r²SCAN": 2.01}, "at the valence edge": {"HSE06": 4.31, "HISS": 4.41, "r²SCAN": 4.37}, "at mid-gap": {"HSE06": 4.04, "HISS": 4.26, "r²SCAN": 4.24}, "at the conduction edge": {"HSE06": 3.71, "HISS": 3.79, "r²SCAN": 4.1}}, "against interstitial F, as found at one place 7.0 Å into the Ge": {"at the valence edge, where HSE06 gives that the charge +1": {"HSE06": 1.75, "r²SCAN": 1.66}, "at mid-gap, where HSE06 gives that the charge −1": {"HSE06": 1.49, "r²SCAN": 1.39}, "at the conduction edge, where HSE06 gives that the charge −1": {"HSE06": 0.82, "r²SCAN": 1.13}}}, "reaction_energy_at_mid-gap_eV": {"exchanging atoms with F₂ molecules": {"HSE06": -3.26, "HISS": -3.61, "r²SCAN": -3.38}, "from HF, giving off 1/2 H₂": {"HSE06": -0.36}}, "effect on the gap of Ge": {"bare, it has a deep level in the gap; with the passivant, it is neutral across the gap": ["HSE06", "HISS"], "bare, it has the charge −1 across the gap, as a fixed charge or an ionised acceptor; with the passivant, it is neutral across the gap": ["TASK", "r²SCAN"]}, "lowest_held_charges_as_the_Fermi_level_rises_through_that_gap": {"bare": {"HSE06": ["0", "−1"], "HISS": ["0", "−1"], "TASK": ["−1"], "r²SCAN": ["−1"]}, "passivated": {"HSE06": ["0"], "HISS": ["0"], "TASK": ["0"], "r²SCAN": ["0"]}}, "charge_transition_levels_eV": {"bare": {"+1/0": {"HSE06": -0.34}, "0/−1": {"HSE06": 0.06, "HISS": 0.31, "TASK": -0.02, "r²SCAN": -0.14}}, "passivated": {"0/−1, which are never the lowest together in HSE06": {"HSE06": 2.84, "HISS": 3.46, "TASK": 2.9, "r²SCAN": 2.35}, "0/−2": {"HSE06": 1.63, "HISS": 2.02, "TASK": 1.65, "r²SCAN": 1.3}, "−1/−2, which are never the lowest together in HSE06": {"TASK": 0.4}}}, "agreement_of_the_functionals": {"spread_of_the_binding_energy_at_mid-gap": "0.22 eV, or 5% of HSE06's binding energy", "all_give_the_reaction_with_the_elements_one_sign": true}, "bare_at_mid-gap_in_HSE06": [{"charge": "−1", "net_spin_moment_mu_B": 0, "atoms": [{"atom": "Ge8", "bonds_angstrom": {"Ge14": 2.532, "Ge11": 2.538, "Ge1": 2.636}, "bond_angles_degrees": [91.6, 95.2, 99.6], "iao_charge": -0.07, "iao_charge_in_the_clean_stack": 0.09}], "largest_move_of_a_host_atom_angstrom": {"within 5 Å": 0.48, "beyond": 0.12}, "localised_orbitals": [{"eV": -0.27, "spin": "both", "filling": 1.0, "share_on_the_near_atoms": 0.62, "largest_shares": {"Ge8": 0.26, "Ge14": 0.08, "Ge1": 0.07, "Ge22": 0.04}}], "included_correction_for_periodic_images_eV": 0.05}], "passivated_in_HSE06": [{"charge": "0", "net_spin_moment_mu_B": 0, "atoms": [{"atom": "F194", "bonds_angstrom": {"Ge8": 1.761}, "iao_charge": -0.52}, {"atom": "Ge8", "bonds_angstrom": {"F194": 1.761, "Ge14": 2.443, "Ge11": 2.48, "Ge1": 2.551}, "bond_angles_degrees": [99.0, 103.3, 105.5, 108.1, 114.9, 126.3], "iao_charge": 0.54, "iao_charge_in_the_clean_stack": 0.09}], "new_bonds_angstrom": {"Ge8–F194": 1.76}, "largest_move_of_a_host_atom_angstrom": {"within 5 Å": 0.15, "beyond": 0.07}, "included_correction_for_periodic_images_eV": 0.0, "near_atoms_angstrom": {"F194": [-0.36, 0.02, -0.8], "Ge8": [0.36, -0.02, 0.8], "Ge14": [-1.55, 0.75, 2.11], "O163": [0.61, -2.24, -1.64], "Ge1": [2.28, 1.65, 0.62], "Ge11": [1.21, -2.03, 1.99], "Ge137": [0.33, -1.26, -3.07], "O185": [1.13, 0.29, -3.19], "O188": [-1.34, -0.78, -3.22], "N105": [2.85, 1.97, -1.15], "Ge111": [2.65, 0.75, -2.49], "Ge5": [-2.61, 2.61, 0.94], "N106": [-2.99, 2.59, -0.86], "O160": [-1.35, 2.24, -3.17], "Ge9": [1.21, 3.42, 1.97], "Ge22": [-0.17, 2.12, 3.58], "Ge136": [-2.15, 0.73, -3.57], "Ge19": [2.63, -0.75, 3.52], "Ge10": [4.02, 0.6, 2.0]}}, {"charge": "−1", "net_spin_moment_mu_B": 1, "atoms": [{"atom": "F194", "bonds_angstrom": {"Ge8": 1.773}, "iao_charge": -0.53}, {"atom": "Ge8", "bonds_angstrom": {"O163": 1.76, "F194": 1.773, "Ge1": 2.456, "Ge11": 2.482}, "bond_angles_degrees": [90.3, 99.7, 104.0, 115.9, 118.4, 119.8], "iao_charge": 0.85, "iao_charge_in_the_clean_stack": 0.09}, {"atom": "Ge14", "bonds_angstrom": {"Ge23": 2.44, "Ge5": 2.443, "Ge22": 2.448}, "bond_angles_degrees": [95.1, 113.2, 118.9], "iao_charge": -0.01, "iao_charge_in_the_clean_stack": -0.04}, {"atom": "Ge133", "bonds_angstrom": {"O138": 1.754, "O165": 1.764, "O149": 1.774, "Ge137": 2.482}, "bond_angles_degrees": [97.5, 105.0, 105.8, 107.5, 108.7, 130.2], "iao_charge": 1.23, "iao_charge_in_the_clean_stack": 1.64}, {"atom": "O163", "bonds_angstrom": {"Ge8": 1.76, "Ge111": 1.904}, "bond_angles_degrees": [123.2], "iao_charge": -0.87, "iao_charge_in_the_clean_stack": -0.85}, {"atom": "Ge137", "bonds_angstrom": {"O185": 1.764, "O188": 1.769, "O157": 1.782, "Ge133": 2.482}, "bond_angles_degrees": [83.7, 101.6, 104.2, 112.0, 113.6, 138.1], "iao_charge": 1.27, "iao_charge_in_the_clean_stack": 1.67}], "new_bonds_angstrom": {"Ge8–O163": 1.76, "Ge8–F194": 1.77, "Ge111–O163": 1.9, "Ge131–O169": 2.08, "Ge133–Ge137": 2.48}, "broken_bonds_angstrom": {"Ge8–Ge14": 3.19, "Ge133–O163": 3.23, "Ge137–O163": 2.65}, "largest_move_of_a_host_atom_angstrom": {"within 5 Å": 2.14, "beyond": 0.34}, "hyperfine_couplings_MHz": [{"atom": "F194", "isotope": "F-19", "isotropic": 172.9, "principal_values": [113.2, 117.1, 288.4]}, {"atom": "Ge14", "isotope": "Ge-73", "isotropic": -128.8, "principal_values": [-175.3, -105.9, -105.2]}, {"atom": "Ge29", "isotope": "Ge-73", "isotropic": -15.7, "principal_values": [-20.5, -13.5, -13.1]}, {"atom": "Ge8", "isotope": "Ge-73", "isotropic": -10.3, "principal_values": [-12.4, -9.5, -8.9]}], "included_correction_for_periodic_images_eV": 0.08}, {"charge": "−2", "net_spin_moment_mu_B": 0, "atoms": [{"atom": "F194", "bonds_angstrom": {"Ge8": 1.83}, "iao_charge": -0.58}, {"atom": "Ge8", "bonds_angstrom": {"O163": 1.746, "F194": 1.83, "Ge14": 2.476, "Ge1": 2.517, "Ge11": 2.765}, "iao_charge": 0.82, "iao_charge_in_the_clean_stack": 0.09}, {"atom": "Ge133", "bonds_angstrom": {"O138": 1.775, "O165": 1.795, "O149": 1.805, "Ge137": 2.526}, "bond_angles_degrees": [92.9, 104.3, 108.3, 108.9, 112.7, 127.0], "iao_charge": 1.16, "iao_charge_in_the_clean_stack": 1.64}, {"atom": "O163", "bonds_angstrom": {"Ge8": 1.746, "Ge137": 1.876}, "bond_angles_degrees": [137.8], "iao_charge": -0.85, "iao_charge_in_the_clean_stack": -0.85}], "new_bonds_angstrom": {"Ge8–O163": 1.75, "Ge8–F194": 1.83, "Ge133–Ge137": 2.53}, "broken_bonds_angstrom": {"Ge133–O163": 2.79}, "largest_move_of_a_host_atom_angstrom": {"within 5 Å": 1.47, "beyond": 0.23}, "included_correction_for_periodic_images_eV": 0.32}], "run_times": ["r²SCAN relaxation in our DFT code, 36 runs (192 to 194 atoms): 110 to 922 s each on 16 vCPUs (AMD EPYC, AMD EPYC 9755, Intel Xeon, Intel Xeon 6975P-C).", "search of the defect's forms with the learned potential PET-MAD, 5 runs (192 to 194 atoms): 84 to 196 s each on 16 vCPUs (AMD EPYC, Intel Xeon).", "r²SCAN single point with a search for lower states in our DFT code, 8 runs (192 to 194 atoms): 175 to 489 s each on 16 vCPUs (AMD EPYC, Intel Xeon, Intel Xeon 6975P-C).", "r²SCAN rough single points on the proposed forms in our DFT code, 11 runs (192 to 194 atoms): 42 to 420 s each on 16 vCPUs (AMD EPYC, Intel Xeon).", "HSE06 relaxation in our DFT code, 7 runs (193 atoms): 240 to 1,129 s each on 32 vCPUs (AMD EPYC, Intel Xeon).", "HSE06 single point with a search for lower states in our DFT code, 3 runs (193 to 194 atoms): 42 to 44 s each on one H100.", "HSE06 relaxation in our DFT code, 3 runs (192 atoms): 15 to 29 s each on one H200.", "HSE06 single point with a search for lower states in our DFT code, 3 runs (192 atoms): 42 to 45 s each on one H200.", "HISS single point with a search for lower states in our DFT code, 3 runs (192 atoms): 53 to 56 s each on one H200.", "HISS single point with a search for lower states in our DFT code (193 atoms): 66 s on one H100.", "TASK single point with a search for lower states in our DFT code, 7 runs (192 to 193 atoms): 161 to 966 s each on 16 vCPUs (AMD EPYC, Intel Xeon).", "relaxations with a learned potential, and not DFT, 8 runs (193 to 194 atoms): 4 to 13 s each on one shared H100.", "HSE06 single point with a search for lower states in our DFT code, 3 runs (193 atoms): 758 to 1,128 s each on 32 vCPUs (AMD EPYC).", "HISS single point with a search for lower states in our DFT code, 3 runs (193 atoms): 1,458 to 1,665 s each on 32 vCPUs (AMD EPYC 9755, Intel Xeon).", "r²SCAN relaxation in our DFT code, 2 runs (193 to 194 atoms): 17 to 18 s each on one H100.", "r²SCAN single point with a search for lower states in our DFT code (194 atoms): 13 s on one H100.", "HSE06 relaxation in our DFT code, 3 runs (194 atoms): 19 to 34 s each on one H100."]}